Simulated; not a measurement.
{"formula": "La3Ir2Cu4", "space_group": "C2/m", "property": "Mössbauer parameters", "of": {"nucleus": "193Ir"}, "method": {"name": "r²SCAN", "program": "dft", "known_error": "These runs use's own PAW data, which differ from the ground state's."}, "notes": ["Spin–orbit coupling is left out, which can move the gradients at and beside Ir. In our tests it moved some heavy elements' by next to nothing, and Bi's in Bi₂Se₃ by over half."], "values": {"sites": {"Ir": {"isomer_shift_mm_per_s": 2.07, "quadrupole_splitting_mm_per_s": 3.59, "Vzz_1e21_V_per_m2": 22.5, "asymmetry": 0.46, "Vzz_axis": "at 82° to its shortest bond (to Cu)"}}}, "structure": {"cell": {"a": 11.066, "b": 4.217, "c": 8.417, "beta": 106.85}, "sites": [["La", "2a", 0, 0, 0], ["La", "4i", 0.3222, 0, 0.3466], ["Ir", "4i", 0.3894, 0, 0.7272], ["Cu", "4i", 0.0399, 0, 0.3813], ["Cu", "4i", 0.2753, 0, 0.9445]], "relaxed_in": "r²SCAN", "starting_structure": "a calculated one from the Alexandria database"}, "ground_state": {"method": "r²SCAN", "program": "dft", "energy_above_hull_meV_per_atom": 44, "magnetic_order": "none"}, "notes_on_the_results": {"notes": ["The parameters are for atoms at rest. Velocities are for the γ ray of 73 keV. The splitting has the sign of eQVzz, for the ground level's tabulated quadrupole moment Q of +751 mb (Stone, IAEA, INDC(NDS)-0833, 2021).", "By Löwdin's projections in the DFT code, Ir's d orbitals hold 8.28 electrons, and dxy + dx²−y² − (dxz + dyz)/2 − dz² is −0.03, with z along the axis of Vzz. These counts move charge from anions to cations, so they compare only between sites with like neighbours, and to about 0.03 electron. A positive imbalance makes Vzz more positive, but uneven p orbitals, which aren't counted, often outweigh it.", "The isomer shift is against Ir metal, from the density at the nucleus by a straight line that is fitted to the measured shifts of 7 sites. So few sites make the known error itself unsure, and five of them are complex ions, which we calculated in salts of our own choice."]}, "run_times": {"this_property": ["r²SCAN single point with electric field gradients (9 atoms, 2,304 k-points): 1.9 min on 16 vCPUs (Intel Xeon).", "r²SCAN single point with electric field gradients on a coarser k-mesh as a check (9 atoms, 1,152 k-points): 2.5 min on 4 vCPUs (Intel Xeon).", "r²SCAN single point (9 atoms, 480 k-points): 24 s on 16 vCPUs (AMD EPYC).", "Together these used 47 vCPU-minutes."]}}